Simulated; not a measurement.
{"formula": "La8Zn2Si", "space_group": "C2/m", "property": "relaxed structure and formation energy", "method": {"name": "r²SCAN", "program": "dft", "known_error": "On alloys and other crystals with few anions or none in our tests, it missed measured formation enthalpies by 0.05 eV per atom and volumes by 1.5% on average. Its competing phases and elements may have used any of our builds. Put on one zero, their energies agreed within 0.13 meV per atom in nine of ten, but about one magnetic run in fifty ended in another state."}, "notes": ["A learned potential took the relaxation's first steps, and DFT finished it. No distortion of lower symmetry was looked for, except any that an order of spins or orbitals brings, so the crystal may be unstable against one.", "The hull is built from a list of measured and predicted phases of these elements, in the same method. Most of those were relaxed by a learned potential and then loosely by DFT, which in a few left the potential's cell as it was.", "The states at the Fermi level are averaged over about 0.1 eV.", "A label such as La1 counts that element's sites, in the structure's order.", "The formation energy is relative to double hcp La, hcp Zn and diamond Si.", "Our list of phases has no other structure of this formula, so none was compared."], "structure": {"cell": {"a": 19.139, "b": 5.218, "c": 7.293, "beta": 112.1}, "sites": [["La", "4i", 0.0881, 0, 0.4603], ["La", "4i", 0.1681, 0, 0.9947], ["La", "4i", 0.3002, 0, 0.6685], ["La", "4i", 0.4853, 0, 0.2208], ["Zn", "4i", 0.332, 0, 0.2874], ["Si", "2a", 0, 0, 0]], "relaxed_in": "r²SCAN", "before_relaxation": {"source": "a calculated one from the Alexandria database", "space_group": "C2/m", "cell": {"a": 18.914, "b": 5.191, "c": 7.348, "beta": 111.42}, "sites": [["La", "4i", 0.0888, 0, 0.4554], ["La", "4i", 0.1659, 0, 0.983], ["La", "4i", 0.2997, 0, 0.6818], ["La", "4i", 0.4843, 0, 0.222], ["Zn", "4i", 0.3287, 0, 0.2933], ["Si", "2a", 0, 0, 0]]}}, "values": {"formation_energy_eV_per_atom": -0.245, "energy_above_hull_meV_per_atom": 50, "cohesive_energy_eV_per_atom": 3.8, "band_gap_eV": 0.0, "states_at_fermi_level_per_eV_per_atom": 0.97, "unenhanced_sommerfeld_coefficient_mJ_per_K2_per_mol_of_atoms": 2.28, "density_g_per_cm3": 6.25, "volume_Å3_per_atom": 30.68, "magnetic_order": "none", "dimensions_of_bonding": 3, "is_polar": false, "nearest_neighbours_Å": {"La–Zn": 3.06, "La–Si": 3.13}, "neighbours": {"La1": "1 Si at 3.14 Å, 2 Zn at 3.23 Å and 7 La at 3.34 to 3.76 Å", "La2": "3 Zn (1 at 3.06 and 2 at 3.32 Å), 1 Si at 3.23 Å and 5 La (2 at 3.48, 1 at 3.61 and 2 at 3.80 Å)", "La3": "3 Zn (1 at 3.06 and 2 at 3.73 Å) and 8 La at 3.48 to 3.88 Å", "La4": "2 Si at 3.13 Å, 1 Zn at 3.15 Å and 7 La at 3.34 to 3.89 Å", "Zn": "9 La (7 at 3.06 to 3.32 and 2 at 3.73 Å)", "Si": "8 La (4 at 3.13, 2 at 3.14 and 2 at 3.23 Å) [distorted cube]"}, "lowest_mixture_of_other_formulas": [{"formula": "La2Zn", "space_group": "I4/mmm", "share_of_atoms": 0.545, "formation_energy_eV_per_atom": -0.242, "structure_is_by_analogy": true}, {"formula": "La5Si3", "space_group": "I4/mcm", "share_of_atoms": 0.242, "formation_energy_eV_per_atom": -0.676, "structure_is_from": "the Materials Project"}, {"formula": "La", "share_of_atoms": 0.212}], "energy_above_that_mixture_meV_per_atom": 50}, "notes_on_the_results": {"notes": ["No lower state came from starting with parallel or opposed spins. The first, coarse run had moments, which died in the relaxation."]}, "run_times": {"relaxation_and_ground_state": ["The learned potential PET-MAD, first guess at the structure, which DFT may not use (11 atoms): 15 s on 4 vCPUs (AMD EPYC).", "r²SCAN single point, 2 runs (11 atoms): 19 s (96 k-points, light settings) and 43 s (36 k-points, spin-polarised) on 4 vCPUs.", "r²SCAN single point, 18 runs (11 atoms): from 12 s to 26 s (both of those: 96 k-points, spin-polarised, light settings) on 16 vCPUs (AMD EPYC), summing to 5.3 min.", "r²SCAN relaxation, 2 runs (11 atoms, 144 k-points, spin-polarised): 86 s (9 steps) and 94 s (10 steps) on 16 vCPUs (AMD EPYC).", "r²SCAN single point with band energies (11 atoms, 144 k-points, bands at 204 k-points): 29 s on 16 vCPUs (AMD EPYC).", "Together these used 2.4 vCPU-hours."]}}